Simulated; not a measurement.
{"formula": "CsCaBiO3", "space_group": "P2_1/m", "property": "effective masses", "method": {"name": "r²SCAN+rVV10 without spin–orbit coupling or phonons, as the bare bands' conductivity masses, averaged over each edge's carriers at 300 K", "program": "The DFT code and BoltzTraP2 26.3.1", "known_error": "In our tests against HSE06 with spin–orbit coupling, r²SCAN's mean masses were 8% off for the electrons of 12 semiconductors and 13% off for the holes of nine, which were mostly too light."}, "notes": ["A carrier's mass is the harmonic mean over directions.", "The distance to the next band is the least at one k-point, among the states within 0.1 eV of the edge.", "Spin–orbit coupling on its heavy atoms can change the masses markedly.", "Values are capped at 50 mₑ. A heavier mass is only rough, and the interpolation's noise can make it far too light.", "Coordinates of k are in the reciprocal axes of the conventional cell.", "The remaining notes are on the crystal's structure and ground state.", "Without spin–orbit coupling, a wide gap in r²SCAN+rVV10 of an oxide of Bi is typically within about 10% of the measured edge of absorption."], "caution": "The crystal's structure or ground state is in some doubt; see the notes after the results.", "structure": {"cell": {"a": 6.195, "b": 4.588, "c": 9.334, "beta": 83.3}, "sites": [["Cs", "2e", 0.1668, 0.25, 0.3279], ["Ca", "2e", 0.7855, 0.25, 0.0104], ["Bi", "2e", 0.3344, 0.25, 0.732], ["O", "2e", 0.154, 0.25, 0.9373], ["O", "2e", 0.6305, 0.25, 0.8067], ["O", "2e", 0.6844, 0.25, 0.2523]], "relaxed_in": "r²SCAN+rVV10", "starting_structure": "a calculated one from the Alexandria database"}, "values": {"electron_mass_mₑ": 1.9, "electron_masses_by_direction_mₑ": {"along b": 1.8, "at 5° from a": 1.8, "at 5° from the normal to the ab plane": 2.1}, "electron_density_of_states_mass_mₑ": 1.9, "effective_density_of_conduction_states_at_300_K_per_cm3": 6.5e+19, "conduction_bottom_at": "zone-boundary point k = (0.5, 0, 0.5)", "distance_to_the_next_conduction_band_eV": 0.2, "hole_mass_mₑ": 1.0, "hole_masses_by_direction_mₑ": {"along b": 0.35, "at 8° from c": "over 50", "at 8° from the normal to the bc plane": "over 50"}, "hole_density_of_states_mass_mₑ": 7.5, "effective_density_of_valence_states_at_300_K_per_cm3": 5.2e+20, "valence_top_at": "zone-boundary point k = (0.5, 0.5, 0.5)", "distance_to_the_next_valence_band_eV": 0.0}, "ground_state": {"method": "r²SCAN+rVV10", "program": "dft", "energy_above_hull_meV_per_atom": 75, "magnetic_order": "none"}, "notes_on_the_results": {"notes": ["Holes, whose edge lies at the zone-boundary point k = (0.5, 0.5, 0.5): 0.35 mₑ along b, 72 at 8° from c and 170 at 8° from the normal to the bc plane, with a harmonic mean of 1.03. Their density-of-states mass, with all bands and valleys, is 7.50 mₑ. Two bands meet at the edge, to within 5 meV.", "The remaining notes are on the crystal's structure and ground state.", "The crystal's relaxation moved far from the starting structure."]}, "run_times": {"this_property": ["r²SCAN+rVV10 single point with band energies, 6 runs (12 atoms, 36 k-points): from 7 s (bands at 113 k-points) to 23 s (bands at 320 k-points) on 16 vCPUs (Intel Xeon), summing to 78 s.", "BoltzTraP2, band interpolation and Boltzmann transport (12 atoms, 4 bands, 682 irreducible k-points): 32 s on 4 vCPUs (AMD EPYC).", "Together these used 23 vCPU-minutes."]}}